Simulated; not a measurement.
{"formula": "CaWO4", "space_group": "I4_1/amd", "property": "surface energy and band edges", "of": {"face": "(1 1 0)", "termination": "2 O, with CaW at 0.99 Å beneath it as cut"}, "method": {"name": "r²SCAN on a slab, with HSE06 for the band edges that are marked so", "program": "dft", "known_error": "In our tests on ten faces, ionisation energies were on average 0.4 eV off in HSE06 and 0.8 in r²SCAN, and up to 1.1 and 1.7 too low (MgO), and seven faces' affinities 0.3 and 0.4 eV off on average, and up to 0.9 and 1.2; the surface energy is untested."}, "notes": ["The band edges are the crystal's own, and leave out the face's states in the gap.", "The cut breaks 11.6 Ca–O (2.35 Å) bonds per nm², for the two new faces together.", "The slab is bare and stoichiometric. A learned potential (PET-OMat) chose its cut and starting positions, from which r²SCAN relaxed it, with its middle held. A reconstruction may have been missed.", "The values leave out spin–orbit coupling.", "The remaining notes are on the crystal's structure and ground state.", "In a wide-gap oxide of Ti, V, Nb, Ta, Mo or W, the gap in r²SCAN is typically 0 to 15% below the measured edge of absorption, by our tests."], "caution": "Some of these results are doubtful; see the notes after them.", "values": {"surface_energy_J_per_m2": 0.6, "ionisation_energy_eV": 8.24, "electron_affinity_eV": 3.32, "ionisation_energy_hse06_eV": 9.0, "electron_affinity_hse06_eV": 2.97, "gap_at_face_eV": 4.66, "filled_surface_states_above_valence_top_eV": 0.26, "tensile_surface_stress_averaged_over_directions_N_per_m": 1.0, "outer_atoms_move_out_from_slab_middle_A": {"O": 0.02}}, "structure": {"origin_choice": 2, "cell": {"a": 7.367, "c": 6.648}, "sites": [["Ca", "4a", 0, 0.75, 0.125], ["W", "4b", 0, 0.25, 0.375], ["O", "16h", 0, 0.06, 0.2103]], "relaxed_in": "r²SCAN", "starting_structure": "a guess, made by putting other elements into a known structure and scaling its cell", "slab": {"atoms": 36, "thickness_A": 15.6, "surface_cell": {"a": 6.18, "b": 6.18, "gamma": 114.9}}}, "ground_state": {"method": "r²SCAN", "program": "dft", "energy_above_hull_meV_per_atom": 55, "magnetic_order": "none"}, "notes_on_the_results": {"notes": ["The surface stress isn't converged with thickness: a thinner slab gives 0.8 N/m.", "The remaining notes are on the crystal's structure and ground state.", "The crystal lies 55 meV per atom above another structure of this formula, a measured one (COD 9009627) in space group I4_1/a."]}, "run_times": {"this_property": ["The learned potential PET-OMat, first guess at the structure, which DFT may not use (12 atoms): 10 s on 4 vCPUs (AMD EPYC).", "The learned potential PET-OMat, screening and relaxations of candidate slabs, 3 runs (at most 128 atoms): from 1.8 min (1 face) to 9.8 min (13 faces) on 16 vCPUs (AMD EPYC), summing to 14 min.", "r²SCAN relaxation in a fixed cell, 6 runs (9 k-points, cell with vacuum): from 11 s (24 atoms, 6 steps) to 24 s (60 atoms, 6 steps) on 16 vCPUs (AMD EPYC), summing to 96 s.", "r²SCAN single point, 8 runs: from 9 s (12 atoms, 80 k-points) to 46 s (36 atoms, 12 k-points, cell with vacuum) on 4 vCPUs, summing to 3.0 min.", "r²SCAN single point, 4 runs (cell with vacuum): from 13 s to 28 s (both of those: 36 atoms, 16 k-points) on 16 vCPUs, summing to 82 s.", "r²SCAN single point with band energies, 3 runs (cell with vacuum): from 28 s (36 atoms, 16 k-points, bands at 20 k-points) to 43 s (60 atoms, 12 k-points, bands at 16 k-points) on 16 vCPUs (AMD EPYC), summing to 1.7 min.", "r²SCAN single point with band energies, 2 runs (12 atoms, bands at 1 k-point): 7 s (3×3×3 k-mesh) and 8 s (45 k-points) on 4 vCPUs (Intel Xeon).", "HSE06 single point (12 atoms, 3×3×3 k-mesh): 7 s on 16 vCPUs (AMD EPYC).", "HSE06 single point, 3 runs (4 k-points, cell with vacuum): from 19 s (24 atoms) to 29 s (36 atoms) on 16 vCPUs (AMD EPYC), summing to 70 s.", "Together these used 5.6 vCPU-hours.", "These runs were for 3 cuts of its faces together."]}}